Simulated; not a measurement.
{"formula": "MnZrO3", "space_group": "R-3", "property": "effective masses", "method": {"name": "r²SCAN+U without spin–orbit coupling or phonons, as the bare bands' conductivity masses, averaged over each edge's carriers at 300 K", "program": "The DFT code and BoltzTraP2 26.3.1"}, "notes": ["A carrier's mass is the harmonic mean over directions.", "The distance to the next band is the least at one k-point, among the states within 0.1 eV of the edge.", "The moments are held in their order, which a real crystal may have lost at 300 K. Another order, even of nearly the same energy, can halve or double a heavy mass.", "These masses can depend strongly on the U, and with the same U two codes differed by a quarter in one of our tests. Real carriers in such a crystal may hop as small polarons, which are left out.", "Coordinates of k are in the reciprocal axes of the conventional cell.", "The remaining notes are on the crystal's structure and ground state.", "In our tests on oxides of divalent Mn or Ni, the gap in r²SCAN with a U was mostly too narrow, by up to 1.8 eV.", "r²SCAN+U can choose the wrong magnetic order, or give one to a crystal that really has none."], "caution": "Some of these results are doubtful; see the notes after them.", "values": {"electron_mass_mₑ": 2.6, "electron_masses_by_direction_mₑ": {"in the ab plane": 2.2, "along c": 4.7}, "electron_density_of_states_mass_mₑ": 8.9, "effective_density_of_conduction_states_at_300_K_per_cm3": 6.6e+20, "conduction_bottom_at": "near k = (0.11, 0.39, 0.56)", "distance_to_the_next_conduction_band_of_its_spin_eV": 0.14, "hole_mass_mₑ": 5.6, "hole_masses_by_direction_mₑ": {"in the ab plane": 10, "along c": 3.0}, "hole_density_of_states_mass_mₑ": 18, "effective_density_of_valence_states_at_300_K_per_cm3": 1.8e+21, "valence_top_at": "near k = (0.34, 0.04, 0.64)", "distance_to_the_next_valence_band_of_its_spin_eV": 0.07}, "structure": {"cell": {"a": 5.44, "c": 14.436}, "sites": [["Mn", "6c", 0, 0, 0.14], ["Zr", "6c", 0, 0, 0.3551], ["O", "18f", 0.0142, 0.3064, 0.2534]], "relaxed_in": "r²SCAN+U (U = 1.7 eV on Mn)", "starting_structure": "a calculated one from the Materials Project"}, "ground_state": {"method": "r²SCAN+U", "program": "dft", "energy_above_hull_meV_per_atom": 40, "magnetic_order": "antiferromagnetic"}, "notes_on_the_results": {"notes": ["The remaining notes are on the crystal's structure and ground state.", "Another structure of this formula, one from the Materials Project in space group R3c, lies 12 meV per atom below the crystal."], "on_the_method": {"known_error": "We have no test on magnets or on bands as narrow as its holes', whose masses depend strongly on the functional and the U, and whose real carriers often hop as small polarons."}}, "run_times": {"this_property": ["r²SCAN+U single point with band energies, 6 runs (10 atoms, 7×7×7 k-mesh, spin-polarised): from 9 s (bands at 74 k-points) to 29 s (bands at 320 k-points) on 16 vCPUs (AMD EPYC), summing to 2.0 min.", "BoltzTraP2, band interpolation and Boltzmann transport (10 atoms, 8 bands, 596 irreducible k-points): 9 s on 4 vCPUs (Intel Xeon).", "Together these used 33 vCPU-minutes."]}}